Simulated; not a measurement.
{"formula": "LaPd8Cu4", "space_group": "I4/mmm", "property": "Bader charges", "method": {"name": "r²SCAN, with Bader's analysis of the density", "program": "our DFT code", "known_error": "In our tests on over 100 crystals, our DFT code's and VASP's mean charges of an element differed by 0.01 e in the median, and by about 0.3 e at most, in perchlorates, where our DFT code's match a calculation with all the electrons."}, "notes": ["Sites are numbered by element in the order of the structure's list, and are given only where an element's atoms differ by 0.05 e or more.", "A Bader charge is not an oxidation state: in a salt it's usually smaller, and in an alloy it also counts how the atoms share the space.", "Our own script averages the atoms' charges, and gives any maximum of the density on a bond between two like atoms of a non-metal or metalloid to those atoms.", "Electrons between the atoms, as in an electride, count as an atom's unless the density has a maximum there."], "structure": {"cell": {"a": 8.898, "c": 4.999}, "sites": [["La", "2a", 0, 0, 0], ["Pd", "8i", 0.3482, 0, 0], ["Pd", "8j", 0.279, 0.5, 0], ["Cu", "8f", 0.25, 0.25, 0.25]], "relaxed_in": "r²SCAN", "starting_structure": "a calculated one from the Open Quantum Materials Database"}, "values": {"mean_charges_e": {"La": 1.67, "Pd": -0.28, "Cu": 0.14}, "charges_of_unlike_sites_e": {"Pd1": -0.21, "Pd2": -0.34}, "mean_basin_volumes_Å3": {"La": 19.4, "Pd": 16.6, "Cu": 11.5}}, "ground_state": {"method": "r²SCAN", "program": "our DFT code", "energy_above_hull_meV_per_atom": 0, "magnetic_order": "none"}, "run_times": {"this_property": ["Our DFT code, r²SCAN single point with Bader charges (13 atoms, 500 k-points): 44 s on 4 vCPUs (AMD EPYC)."]}}